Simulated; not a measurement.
{"formula": "Lu2Co17", "space_group": "P6_3/mmc", "property": "electric field gradients and quadrupole couplings", "method": {"name": "r²SCAN", "program": "dft", "known_error": "In our tests on 74 crystals, none a known magnet or with a U, 83 quadrupole couplings lay typically 10% from the measured ones, but small ones can be far off, and in four salts with nearly degenerate d orbitals Fe's Mössbauer splittings were mostly 1.6 to 3 times too large."}, "notes": ["The gradients are for atoms at rest. Vzz is the tensor's principal value of largest size. A coupling is the size of eQVzz/h, for the isotope's tabulated quadrupole moment Q (Stone, IAEA, INDC(NDS)-0833, 2021). A site's number counts its element's sites in the structure's order.", "Spin–orbit coupling is left out, which can move the gradients at and beside Lu. In our tests it moved some heavy elements' by next to nothing, and Bi's in Bi₂Se₃ by over half.", "The gradients are those of the magnetic state, whose order, uneven filling of the orbitals or slight distortion can give a site a gradient or an asymmetry that the structure's symmetry forbids. Where it makes a site's atoms differ, the largest is given. An NQR line leaves out the hyperfine field of that order, which would split it.", "The remaining notes are on the crystal's structure and ground state.", "r²SCAN can give a metal moments that are too large, or that the real one lacks, and can choose the wrong order."], "caution": "Some of these results are doubtful; see the notes after them.", "structure": {"cell": {"a": 8.197, "c": 8.032}, "sites": [["Lu", "2b", 0, 0, 0.25], ["Lu", "2c", "1/3", "2/3", 0.25], ["Co", "4f", "1/3", "2/3", 0.6081], ["Co", "6g", 0.5, 0, 0], ["Co", "12j", 0.3704, 0.0406, 0.25], ["Co", "12k", 0.1655, 0.331, 0.0178]], "relaxed_in": "r²SCAN", "starting_structure": "a calculated one from the Materials Project"}, "values": {"sites": {"Lu1": {"Vzz_1e21_V_per_m2": 14.3, "asymmetry": 0.0, "isotope": "175Lu", "quadrupole_coupling_size_MHz": 1203, "highest_NQR_line_MHz": 258}, "Lu2": {"Vzz_1e21_V_per_m2": 4.11, "asymmetry": 0.0, "isotope": "175Lu", "quadrupole_coupling_size_MHz": 347, "highest_NQR_line_MHz": 74.3}, "Co1": {"Vzz_1e21_V_per_m2": 6.14, "asymmetry": 0.0, "Vzz_axis": "along c (towards a neighbouring Co)", "isotope": "59Co", "quadrupole_coupling_size_MHz": 62.4, "highest_NQR_line_MHz": 13.4}, "Co2": {"Vzz_1e21_V_per_m2": 7.35, "asymmetry": 0.7, "Vzz_axis": "at 72° to its shortest bond (to Co)", "isotope": "59Co", "quadrupole_coupling_size_MHz": 74.7, "highest_NQR_line_MHz": 15.2}, "Co3": {"Vzz_1e21_V_per_m2": 2.32, "asymmetry": 0.81, "Vzz_axis": "at right angles to c", "isotope": "59Co", "quadrupole_coupling_size_MHz": 23.6, "highest_NQR_line_MHz": 4.7}, "Co4": {"Vzz_1e21_V_per_m2": -5.82, "asymmetry": 0.86, "Vzz_axis": "at right angles to c", "isotope": "59Co", "quadrupole_coupling_size_MHz": 59.1, "highest_NQR_line_MHz": 11.6}}}, "ground_state": {"method": "r²SCAN", "program": "dft", "energy_above_hull_meV_per_atom": 0, "magnetic_order": "ferromagnetic"}, "notes_on_the_results": {"notes": ["By Löwdin's projections, Co1's d orbitals hold 7.77 electrons, and dxy + dx²−y² − (dxz + dyz)/2 − dz² is +0.14, with z along the axis of Vzz; Co2's d orbitals hold 7.76 electrons, and dxy + dx²−y² − (dxz + dyz)/2 − dz² is +0.12, with z along the axis of Vzz; Co4's d orbitals hold 7.75 electrons, and dxy + dx²−y² − (dxz + dyz)/2 − dz² is −0.03, with z along the axis of Vzz. These counts move charge from anions to cations, so they compare only between sites with like neighbours, and to about 0.03 electron. A positive imbalance makes Vzz more positive, but uneven p orbitals, which aren't counted, often outweigh it.", "At Lu1 and Lu2, a coarser mesh of k-points may change the gradient by up to a quarter, or by 0.04 × 10²¹ V/m² where it is small.", "Where the asymmetry is near 1, Vzz's sign and axis say little."]}, "run_times": {"this_property": ["r²SCAN single point with electric field gradients, 2 runs (38 atoms, spin-polarised): 3.1 min (5×5×5 k-mesh) and 5.0 min (7×7×7 k-mesh) on 16 vCPUs (Intel Xeon).", "r²SCAN single point (38 atoms, 6×6×6 k-mesh, spin-polarised): 4.9 min on 16 vCPUs (Intel Xeon).", "Together these used 3.5 vCPU-hours."]}}